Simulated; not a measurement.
{"series": "Dopants on 1.04% of the O sites of rutile GeO₂ (7.5×10²⁰ cm⁻³)", "what_changes": "the dopant", "about": "These values are gathered from the members' own records, and the series may have further members that aren't given here. A pair of members is compared in the methods that have both. The methods disagree on it if two put it in opposite orders, each by more than any stated margin, and it's otherwise too close to tell if one is within that margin. Signs are counted likewise. A percentage is null where the mean size is within the margin. Agreement between methods doesn't show that they're right.", "quantities": [{"quantity": "free electrons for each dopant, with holes negative", "methods_and_checks": ["Plane-wave PAW calculations in VASP 6.6.1 (our patched build) of ordered supercells with the undoped lattice, on r²SCAN's structures (with rVV10 in a layered host), with no spin–orbit coupling. Our own script unfolds their bands onto the host's."], "members": [{"member": "H", "note": "In r²SCAN, TASK and LAK its effect on the Fermi level is uncertain. In TASK and LAK it mixes so much with the band that its mass is rough.", "r²SCAN": 1.0, "TASK": 1.0, "LAK": 1.0}, {"member": "F", "r²SCAN": 1.0, "TASK": 1.0, "LAK": 1.0}, {"member": "Cl", "r²SCAN": 1.0, "TASK": 1.0, "LAK": 1.0}], "agreement": {"margin": 0.15, "all methods": {"on_each_member's_sign": {"agree": 3, "disagree": 0}, "on_each_pair's_order": {"agree": 0, "disagree": 0, "too_close_to_tell": 3}}, "TASK against r²SCAN": {"on_each_member's_sign": {"agree": 3, "disagree": 0}, "on_each_pair's_order": {"agree": 0, "disagree": 0, "too_close_to_tell": 3}, "mean_difference": 0.0, "mean_absolute_difference_as_percent_of_the_mean_size": 0.0, "mean_absolute_difference_in_changes_between_members_as_percent_of_their_mean_size": null}, "LAK against r²SCAN": {"on_each_member's_sign": {"agree": 3, "disagree": 0}, "on_each_pair's_order": {"agree": 0, "disagree": 0, "too_close_to_tell": 3}, "mean_difference": 0.0, "mean_absolute_difference_as_percent_of_the_mean_size": 0.0, "mean_absolute_difference_in_changes_between_members_as_percent_of_their_mean_size": null}}}, {"quantity": "the change in the gap between the host's band edges, at the undoped lattice, in eV", "methods_and_checks": ["Plane-wave PAW calculations in VASP 6.6.1 (our patched build) of ordered supercells with the undoped lattice, on r²SCAN's structures (with rVV10 in a layered host), with no spin–orbit coupling. Our own script unfolds their bands onto the host's. None of these functionals has the carriers' dynamical screening, which narrows a real doped crystal's gap, and only the hybrid has part of their exchange. The gap's narrowing by carriers missed our check: for Si in β-Ga₂O₃ and Zn in GaAs, HSE06 gave only about 12% of that inferred from measurements, and the meta-GGAs about 5%. For 11 isovalent dopants in tetrahedral hosts and In₂O₃, HSE06's change of gap, with the lattice free, always had the measured sign, and a median error of 0.02 eV, or 18% (15 to 34% in the meta-GGAs). It missed our check on the differences between one host's dopants. The array's shape matters. For 147 dopants in two shapes of cell, scaled to one concentration, r²SCAN's change of gap differed by a median of 0.012 eV (28% of it), and for one in ten by over 0.04 eV, or more than its own size. The edges are the host's own, at Γ and at Γ, and each is the mean of any states that the dopant splits, at one k-point of the cell. Its own states, a split-off one or another valley may lie further into the gap."], "members": [{"member": "H", "note": "In r²SCAN, TASK and LAK its effect on the Fermi level is uncertain. In TASK and LAK it mixes so much with the band that its mass is rough.", "r²SCAN": 0.13, "TASK": 0.112, "LAK": 0.122}, {"member": "F", "r²SCAN": -0.04, "TASK": -0.045, "LAK": -0.044}, {"member": "Cl", "r²SCAN": -0.008, "TASK": -0.022, "LAK": -0.005}], "agreement": {"margin": 0.01, "all methods": {"on_each_member's_sign": {"agree": 2, "disagree": 0, "too_close_to_tell": 1}, "on_each_pair's_order": {"agree": 3, "disagree": 0}}, "TASK against r²SCAN": {"on_each_member's_sign": {"agree": 2, "disagree": 0, "too_close_to_tell": 1}, "on_each_pair's_order": {"agree": 3, "disagree": 0}, "mean_difference": -0.0123, "mean_absolute_difference_as_percent_of_the_mean_size": 20.8, "mean_absolute_difference_in_changes_between_members_as_percent_of_their_mean_size": 7.6}, "LAK against r²SCAN": {"on_each_member's_sign": {"agree": 2, "disagree": 0, "too_close_to_tell": 1}, "on_each_pair's_order": {"agree": 3, "disagree": 0}, "mean_difference": -0.003, "mean_absolute_difference_as_percent_of_the_mean_size": 8.4, "mean_absolute_difference_in_changes_between_members_as_percent_of_their_mean_size": 6.5}}}, {"quantity": "the change in the gap once the lattice is free, in eV", "methods_and_checks": ["Plane-wave PAW calculations in VASP 6.6.1 (our patched build) of ordered supercells with the undoped lattice, on r²SCAN's structures (with rVV10 in a layered host), with no spin–orbit coupling. Our own script unfolds their bands onto the host's. None of these functionals has the carriers' dynamical screening, which narrows a real doped crystal's gap, and only the hybrid has part of their exchange. The gap's narrowing by carriers missed our check: for Si in β-Ga₂O₃ and Zn in GaAs, HSE06 gave only about 12% of that inferred from measurements, and the meta-GGAs about 5%. For 11 isovalent dopants in tetrahedral hosts and In₂O₃, HSE06's change of gap, with the lattice free, always had the measured sign, and a median error of 0.02 eV, or 18% (15 to 34% in the meta-GGAs). It missed our check on the differences between one host's dopants. The array's shape matters. For 147 dopants in two shapes of cell, scaled to one concentration, r²SCAN's change of gap differed by a median of 0.012 eV (28% of it), and for one in ten by over 0.04 eV, or more than its own size. The edges are the host's own, at Γ and at Γ, and each is the mean of any states that the dopant splits, at one k-point of the cell. Its own states, a split-off one or another valley may lie further into the gap. To that is added the undoped host's change of gap, in r²SCAN, under the strain that would free the doped cell."], "members": [{"member": "H", "note": "In r²SCAN, TASK and LAK its effect on the Fermi level is uncertain. In TASK and LAK it mixes so much with the band that its mass is rough.", "r²SCAN": 0.051, "TASK": 0.033, "LAK": 0.043}, {"member": "F", "r²SCAN": -0.137, "TASK": -0.142, "LAK": -0.141}, {"member": "Cl", "r²SCAN": -0.2, "TASK": -0.214, "LAK": -0.197}], "agreement": {"margin": 0.01, "all methods": {"on_each_member's_sign": {"agree": 3, "disagree": 0}, "on_each_pair's_order": {"agree": 3, "disagree": 0}}, "TASK against r²SCAN": {"on_each_member's_sign": {"agree": 3, "disagree": 0}, "on_each_pair's_order": {"agree": 3, "disagree": 0}, "mean_difference": -0.0123, "mean_absolute_difference_as_percent_of_the_mean_size": 9.5, "mean_absolute_difference_in_changes_between_members_as_percent_of_their_mean_size": 5.2}, "LAK against r²SCAN": {"on_each_member's_sign": {"agree": 3, "disagree": 0}, "on_each_pair's_order": {"agree": 3, "disagree": 0}, "mean_difference": -0.003, "mean_absolute_difference_as_percent_of_the_mean_size": 3.9, "mean_absolute_difference_in_changes_between_members_as_percent_of_their_mean_size": 4.4}}}, {"quantity": "the Fermi level's depth into the conduction band, in eV", "methods_and_checks": ["Plane-wave PAW calculations in VASP 6.6.1 (our patched build) of ordered supercells with the undoped lattice, on r²SCAN's structures (with rVV10 in a layered host), with no spin–orbit coupling. Our own script unfolds their bands onto the host's. The rise of the absorption edge, or of the Fermi level over the valence edge, missed our check: for 10 donors in oxides and GaN, HSE06's was always above the measured one, by a median of 0.24 eV, or 82%, and the meta-GGAs' by 0.23 to 0.29 eV. It had the right order in 39 of the 41 pairs of one lab's samples that differ by over 0.05 eV. Between two shapes of cell, for 120 donors and acceptors in r²SCAN, the dopant's effect on the Fermi level differed by a median of 0.006 eV (2% of its depth), and for one in ten by over 0.04 eV (9%). Its effect on the mass differed by under 4% of the mass for nine in ten."], "members": [{"member": "H", "note": "In r²SCAN, TASK and LAK its effect on the Fermi level is uncertain. In TASK and LAK it mixes so much with the band that its mass is rough.", "r²SCAN": 0.699, "TASK": 0.595, "LAK": 0.664}, {"member": "F", "r²SCAN": 0.888, "TASK": 0.825, "LAK": 0.864}, {"member": "Cl", "r²SCAN": 0.878, "TASK": 0.811, "LAK": 0.853}], "agreement": {"margin": 0.03, "all methods": {"on_each_member's_sign": {"agree": 3, "disagree": 0}, "on_each_pair's_order": {"agree": 2, "disagree": 0, "too_close_to_tell": 1}}, "TASK against r²SCAN": {"on_each_member's_sign": {"agree": 3, "disagree": 0}, "on_each_pair's_order": {"agree": 2, "disagree": 0, "too_close_to_tell": 1}, "mean_difference": -0.078, "mean_absolute_difference_as_percent_of_the_mean_size": 9.5, "mean_absolute_difference_in_changes_between_members_as_percent_of_their_mean_size": 21.7}, "LAK against r²SCAN": {"on_each_member's_sign": {"agree": 3, "disagree": 0}, "on_each_pair's_order": {"agree": 2, "disagree": 0, "too_close_to_tell": 1}, "mean_difference": -0.028, "mean_absolute_difference_as_percent_of_the_mean_size": 3.4, "mean_absolute_difference_in_changes_between_members_as_percent_of_their_mean_size": 5.8}}}, {"quantity": "the electrons' optical mass, in free electron masses", "methods_and_checks": ["Plane-wave PAW calculations in VASP 6.6.1 (our patched build) of ordered supercells with the undoped lattice, on r²SCAN's structures (with rVV10 in a layered host), with no spin–orbit coupling. Our own script unfolds their bands onto the host's. The masses missed our check against measured plasma energies: for 10 pairs of host and dopant, HSE06's median error was 32%, and the meta-GGAs' 19 to 34%. In HSE06, Mo in In₂O₃ got no mass, and counts as a miss. P in Ge was within 1%, Sn in In₂O₃ about 10% too light, C in GaAs 45% too heavy, and Nb in SrTiO₃ 65% too light. Two labs' masses for Al in ZnO themselves differ by a factor of 1.8. Between two shapes of cell, for 120 donors and acceptors in r²SCAN, the dopant's effect on the Fermi level differed by a median of 0.006 eV (2% of its depth), and for one in ten by over 0.04 eV (9%). Its effect on the mass differed by under 4% of the mass for nine in ten."], "members": [{"member": "H", "note": "In r²SCAN, TASK and LAK its effect on the Fermi level is uncertain. In TASK and LAK it mixes so much with the band that its mass is rough.", "r²SCAN": 0.582, "TASK": 0.711, "LAK": 0.62}, {"member": "F", "r²SCAN": 0.414, "TASK": 0.429, "LAK": 0.417}, {"member": "Cl", "r²SCAN": 0.421, "TASK": 0.439, "LAK": 0.424}], "agreement": {"margin": 0.05, "all methods": {"on_each_member's_sign": {"agree": 3, "disagree": 0}, "on_each_pair's_order": {"agree": 2, "disagree": 0, "too_close_to_tell": 1}}, "TASK against r²SCAN": {"on_each_member's_sign": {"agree": 3, "disagree": 0}, "on_each_pair's_order": {"agree": 2, "disagree": 0, "too_close_to_tell": 1}, "mean_difference": 0.054, "mean_absolute_difference_as_percent_of_the_mean_size": 11.4, "mean_absolute_difference_in_changes_between_members_as_percent_of_their_mean_size": 67.9}, "LAK against r²SCAN": {"on_each_member's_sign": {"agree": 3, "disagree": 0}, "on_each_pair's_order": {"agree": 2, "disagree": 0, "too_close_to_tell": 1}, "mean_difference": 0.0147, "mean_absolute_difference_as_percent_of_the_mean_size": 3.1, "mean_absolute_difference_in_changes_between_members_as_percent_of_their_mean_size": 20.8}}}, {"quantity": "the electrons' optical mass over that of the undoped host's rigid bands with as many, less one, in %", "methods_and_checks": ["Plane-wave PAW calculations in VASP 6.6.1 (our patched build) of ordered supercells with the undoped lattice, on r²SCAN's structures (with rVV10 in a layered host), with no spin–orbit coupling. Our own script unfolds their bands onto the host's. Between two shapes of cell, for 120 donors and acceptors in r²SCAN, the dopant's effect on the Fermi level differed by a median of 0.006 eV (2% of its depth), and for one in ten by over 0.04 eV (9%). Its effect on the mass differed by under 4% of the mass for nine in ten."], "members": [{"member": "H", "note": "In r²SCAN, TASK and LAK its effect on the Fermi level is uncertain. In TASK and LAK it mixes so much with the band that its mass is rough.", "r²SCAN": 41.0, "TASK": 67.0, "LAK": 50.0}, {"member": "F", "r²SCAN": 0.0, "TASK": 0.0, "LAK": 1.0}, {"member": "Cl", "r²SCAN": 2.0, "TASK": 3.0, "LAK": 2.0}], "agreement": {"margin": 8.0, "all methods": {"on_each_member's_sign": {"agree": 1, "disagree": 0, "too_close_to_tell": 2}, "on_each_pair's_order": {"agree": 2, "disagree": 0, "too_close_to_tell": 1}}, "TASK against r²SCAN": {"on_each_member's_sign": {"agree": 1, "disagree": 0, "too_close_to_tell": 2}, "on_each_pair's_order": {"agree": 2, "disagree": 0, "too_close_to_tell": 1}, "mean_difference": 9.0, "mean_absolute_difference_as_percent_of_the_mean_size": 62.8, "mean_absolute_difference_in_changes_between_members_as_percent_of_their_mean_size": 63.4}, "LAK against r²SCAN": {"on_each_member's_sign": {"agree": 1, "disagree": 0, "too_close_to_tell": 2}, "on_each_pair's_order": {"agree": 2, "disagree": 0, "too_close_to_tell": 1}, "mean_difference": 3.33, "mean_absolute_difference_as_percent_of_the_mean_size": 23.3, "mean_absolute_difference_in_changes_between_members_as_percent_of_their_mean_size": 22.0}}}, {"quantity": "the rise of the vertical absorption edge with electrons, at the undoped lattice, in eV", "methods_and_checks": ["Plane-wave PAW calculations in VASP 6.6.1 (our patched build) of ordered supercells with the undoped lattice, on r²SCAN's structures (with rVV10 in a layered host), with no spin–orbit coupling. Our own script unfolds their bands onto the host's. None of these functionals has the carriers' dynamical screening, which narrows a real doped crystal's gap, and only the hybrid has part of their exchange. The rise of the absorption edge, or of the Fermi level over the valence edge, missed our check: for 10 donors in oxides and GaN, HSE06's was always above the measured one, by a median of 0.24 eV, or 82%, and the meta-GGAs' by 0.23 to 0.29 eV. It had the right order in 39 of the 41 pairs of one lab's samples that differ by over 0.05 eV."], "members": [{"member": "H", "note": "In r²SCAN, TASK and LAK its effect on the Fermi level is uncertain. In TASK and LAK it mixes so much with the band that its mass is rough.", "r²SCAN": 0.975, "TASK": 0.858, "LAK": 0.934}, {"member": "F", "r²SCAN": 0.994, "TASK": 0.932, "LAK": 0.968}, {"member": "Cl", "r²SCAN": 1.017, "TASK": 0.941, "LAK": 0.996}], "agreement": {"margin": 0.03, "all methods": {"on_each_member's_sign": {"agree": 3, "disagree": 0}, "on_each_pair's_order": {"agree": 1, "disagree": 0, "too_close_to_tell": 2}}, "TASK against r²SCAN": {"on_each_member's_sign": {"agree": 3, "disagree": 0}, "on_each_pair's_order": {"agree": 1, "disagree": 0, "too_close_to_tell": 2}, "mean_difference": -0.085, "mean_absolute_difference_as_percent_of_the_mean_size": 8.5, "mean_absolute_difference_in_changes_between_members_as_percent_of_their_mean_size": null}, "LAK against r²SCAN": {"on_each_member's_sign": {"agree": 3, "disagree": 0}, "on_each_pair's_order": {"agree": 1, "disagree": 0, "too_close_to_tell": 2}, "mean_difference": -0.0293, "mean_absolute_difference_as_percent_of_the_mean_size": 2.9, "mean_absolute_difference_in_changes_between_members_as_percent_of_their_mean_size": null}}}, {"quantity": "the lattice's mean linear strain over the dopants' density, in Å³", "methods_and_checks": ["r²SCAN in VASP 6.6.1 (our patched build): the stress of an ordered supercell, relaxed at the undoped lattice, over the host's stiffness. Against measured lattices, for 17 dopants in Si, Ge, diamond, GaAs, GaSb and two oxides, the median error in the strain over the dopants' density was 0.25 Å³, or 9%, with every sign right, which passed our check. In those oxides, Nb's in SrTiO₃ was 1% too large, and Sn's in In₂O₃ 37% too small. It has no layered host."], "members": [{"member": "H", "note": "In r²SCAN, TASK and LAK its effect on the Fermi level is uncertain. In TASK and LAK it mixes so much with the band that its mass is rough.", "r²SCAN": 2.66}, {"member": "F", "r²SCAN": 3.02}, {"member": "Cl", "r²SCAN": 6.45}]}, {"quantity": "the scattering potential for electrons, in eV Å³", "methods_and_checks": ["Plane-wave PAW calculations in VASP 6.6.1 (our patched build) of ordered supercells with the undoped lattice, on r²SCAN's structures (with rVV10 in a layered host), with no spin–orbit coupling. Our own script unfolds their bands onto the host's. The array folds host states near the conduction edge onto each other, and the dopant's self-consistent potential mixes them. The scattering potential is the root-mean-square matrix element between those that first become nearly level, about 1.07 eV from the edge and 0.62 Å⁻¹ apart, times the cell's volume. Where a second band is nearly level at the same wavevector, the mean includes the element with it too, which may be zero by symmetry. In the Born approximation the rate of scattering between them goes as its square. It isn't a mobility, and says nothing of scattering between other states. It's left out where the dopant mixes them strongly with further levels. It hasn't been checked against measurements."], "members": [{"member": "H", "note": "In r²SCAN, TASK and LAK its effect on the Fermi level is uncertain. In TASK and LAK it mixes so much with the band that its mass is rough.", "r²SCAN": 220.0, "TASK": 250.0, "LAK": 230.0}, {"member": "F", "r²SCAN": 65.0, "TASK": 68.0, "LAK": 71.0}, {"member": "Cl", "r²SCAN": 87.0, "TASK": 100.0, "LAK": 89.0}], "agreement": {"margin": 10.0, "all methods": {"on_each_member's_sign": {"agree": 3, "disagree": 0}, "on_each_pair's_order": {"agree": 3, "disagree": 0}}, "TASK against r²SCAN": {"on_each_member's_sign": {"agree": 3, "disagree": 0}, "on_each_pair's_order": {"agree": 3, "disagree": 0}, "mean_difference": 15.3, "mean_absolute_difference_as_percent_of_the_mean_size": 12.4, "mean_absolute_difference_in_changes_between_members_as_percent_of_their_mean_size": 17.4}, "LAK against r²SCAN": {"on_each_member's_sign": {"agree": 3, "disagree": 0}, "on_each_pair's_order": {"agree": 3, "disagree": 0}, "mean_difference": 6.0, "mean_absolute_difference_as_percent_of_the_mean_size": 4.8, "mean_absolute_difference_in_changes_between_members_as_percent_of_their_mean_size": 5.2}}}]}